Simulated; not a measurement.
{"material": "amorphous SiO₂/largely crystalline HfO₂ with an oxide layer of 75% Ga and 25% C", "family": "dipole layers between amorphous silica and largely crystalline hafnia", "design": {"dopant": "C", "codopant": "Ga", "share": 75}, "added_cations_1e14_per_cm2": {"C": 1.81, "Ga": 5.44}, "method": "Learned potentials made this structure. NEP89 quenched the two films, and PET-MAD relaxed them, and then, with every mass set to 25 u, melted the middle of the stack at 5000 K, held it at 3200 K for 4.5 ps, cooled it to 1400 K in 9 ps and then to 100 K, and relaxed it. r²SCAN at 500 eV (PAW, Γ point, dipole correction) then relaxed it for up to 12 steps, towards 0.12 eV/Å. Atoms tagged 0 stayed where the potentials put them, and those tagged 2 moved as one body. The undoped stacks' and crystalline oxides' values were calculated beforehand in the DFT code, with the same PAW files. A threshold shift is the vacuum step of a blank, which is the same stack with a layer of HfO₂, less this stack's. In trials with C alone, no chain of bonds joined the silica to the hafnia in 12 of 16 cells. The shift of such a cell is that of two separate faces with the oxide between them, and not of a bonded gate stack. About half of the carbon was free CO₂.", "check_against_measurements": "This method missed its check: for six elements, differences between mean shifts were 0.32 V off, where 0.25 was allowed and predicting no change gives 0.44. That supports a large change's direction, and not its size. The other quantities are unchecked. No measured shift was compared for C. No measured shift was compared for Ga.", "limits": "There is no silicon channel, gate metal or fixed charge, and the layer was put at the interface by hand. The potentials have no explicit long-range electrostatics. PET-MAD's energies favour large dipoles more than r²SCAN's do, so it probably exaggerates differences between layers. The slab's free faces can set its gap. The melt's height is fixed by an assumed volume for each oxide, which the added thickness mostly repeats.", "note": "This is one small glass. Its step scatters from glass to glass by 0.6 to 1.2 V, depending on the layer, so only the mean of many is a prediction. A state's shares are as the DFT code divides it among the atoms, and another division would give other shares.", "zero_of_the_shifts": "The blank only adds HfO₂ to HfO₂, which should shift nothing, yet its vacuum step lies 0.26 ± 0.05 V from that of the stack with no layer, for an unknown cause. So the zero of these shifts is unsure by about that much, and those from the blank were mostly more negative than the measured ones.", "threshold_shift_of_all_cells_V": {"mean": 0.051, "standard_error": 0.082, "cells": 126, "mean_from_the_stack_with_no_layer": 0.314}, "r2SCAN": {"vacuum_step_hafnia_less_silica_eV": -0.525, "slab_gap_eV": 3.995, "highest_filled_state_shares": {"O": 0.94, "Si": 0.0, "Hf": 0.06, "Ga": 0.0, "C": 0.0}, "lowest_empty_state_shares": {"O": 0.61, "Si": 0.17, "Hf": 0.06, "Ga": 0.15, "C": 0.01}, "threshold_shift_V": -0.995, "largest_force_left_eV_per_angstrom": 0.101, "dopants": {"C": {"effective_coordination_number": 2.97, "oxygen_bond_angstrom": 1.283, "share_of_its_oxygens_on_Si": 0.0, "share_of_its_oxygens_on_Hf": 0.83}, "Ga": {"effective_coordination_number": 4.11, "oxygen_bond_angstrom": 1.876, "share_of_its_oxygens_on_Si": 0.25, "share_of_its_oxygens_on_Hf": 0.6}}, "Si_O_Si_bridges": 44, "oxygens_on_one_Si": 8, "O_O_bonds": 0}, "structure_from_the_learned_potentials": {"cell_angstrom": [10.5, 10.5, 29.0], "elements": "O Si O Si O O O Si O O Si Si O O Si Si O Si O Si O O O O O O Si O O Si Si O Si O O O O O O O O O Si O Si Si Si Si O O O O O O O O Si Si O O O O Si Si O O Si O O O O Si O O Hf O Hf O O O O O O O Hf Hf O Hf O O O O O O O O O O O Hf O Hf O O O Hf Hf O Hf O Hf O O O O Hf O O O O O Hf Hf Hf O Hf O Hf O O O O O Hf Hf O Hf Hf Hf O Hf O Hf O O Ga O O O O Ga O O O C Ga O Ga Ga O Ga C O O O", "tags": "100110101110011100010110001110011100100000011001011110001000101100111110121121111111111222122111222222212111222122212121222111112221211222211122111111111111111111111", "positions_angstrom": [[8.099, 1.578, 11.359], [8.084, 5.656, 6.622], [2.458, 1.23, 7.818], [1.073, 3.774, 10.94], [3.86, 5.87, 9.881], [4.621, 7.228, 5.527], [2.156, 3.134, 9.908], [8.967, 0.831, 7.206], [3.907, 6.738, 12.26], [5.583, 7.902, 10.368], [4.234, 1.616, 13.13], [7.81, 8.662, 6.823], [7.625, 8.585, 8.456], [5.166, 8.878, 12.832], [2.904, 6.162, 11.169], [6.455, 9.044, 9.557], [8.011, 5.58, 8.25], [2.859, 3.557, 5.789], [8.404, 7.239, 6.295], [9.624, 6.168, 14.288], [5.014, 1.647, 7.264], [6.452, 6.482, 12.442], [10.181, 4.331, 10.288], [6.356, 9.006, 6.191], [0.539, 3.223, 7.986], [4.599, 8.04, 7.99], [6.691, 2.402, 11.251], [8.338, 6.06, 10.726], [3.799, 1.545, 17.603], [5.016, 5.669, 5.941], [3.93, 6.607, 8.416], [7.002, 3.96, 11.627], [1.227, 7.405, 9.21], [3.643, 3.028, 13.593], [9.648, 1.973, 6.257], [4.716, 5.544, 7.518], [1.152, 0.696, 10.49], [10.43, 6.488, 8.974], [6.643, 5.344, 5.857], [5.637, 10.237, 8.78], [2.336, 6.854, 8.174], [2.965, 3.714, 7.4], [6.07, 1.26, 8.411], [8.656, 5.359, 13.254], [5.324, 7.547, 11.974], [10.417, 3.417, 6.467], [4.815, 8.59, 6.461], [1.464, 0.967, 12.06], [9.85, 0.458, 8.5], [9.588, 9.784, 10.806], [0.491, 5.224, 14.499], [3.072, 0.919, 12.224], [1.766, 7.216, 10.728], [3.967, 4.629, 5.194], [7.546, 1.38, 7.764], [0.984, 8.976, 9.066], [8.314, 10.46, 11.573], [3.644, 0.997, 6.676], [3.87, 9.921, 6.246], [9.304, 4.615, 6.237], [5.615, 1.781, 12.307], [1.226, 3.705, 5.485], [9.218, 5.555, 9.488], [7.596, 5.428, 12.031], [8.76, 9.914, 6.418], [3.258, 1.998, 5.429], [0.144, 10.217, 9.677], [7.073, 9.798, 10.821], [6.073, 2.222, 9.738], [1.999, 4.893, 11.763], [0.993, 2.66, 12.212], [2.073, 2.758, 8.352], [9.055, 5.766, 19.29], [3.292, 9.228, 21.985], [3.686, 1.3, 19.534], [8.408, 8.092, 20.205], [1.54, 8.114, 22.27], [1.465, 7.789, 20.087], [10.219, 4.341, 17.559], [1.28, 2.504, 20.064], [9.74, 10.114, 15.647], [10.309, 1.544, 17.851], [5.428, 0.294, 19.642], [9.083, 6.093, 15.831], [5.336, 7.914, 17.44], [2.897, 6.166, 19.608], [8.309, 0.574, 19.745], [10.29, 0.2, 23.373], [8.539, 4.298, 23.799], [5.038, 4.298, 23.806], [5.708, 7.955, 19.614], [8.542, 1.492, 23.748], [1.542, 9.552, 23.797], [7.026, 4.18, 18.854], [0.443, 7.292, 17.725], [1.379, 5.159, 20.389], [10.289, 9.228, 21.984], [8.538, 9.55, 23.799], [5.039, 6.741, 23.749], [3.291, 5.448, 23.375], [10.287, 1.451, 21.788], [3.292, 0.197, 23.376], [1.537, 6.742, 23.742], [6.996, 8.768, 15.129], [1.536, 1.494, 23.745], [0.028, 4.062, 19.583], [10.423, 0.78, 19.637], [3.453, 7.836, 18.31], [6.79, 0.198, 23.375], [3.292, 3.978, 21.984], [8.538, 2.862, 22.273], [10.324, 9.398, 18.903], [6.786, 3.979, 21.985], [3.292, 1.451, 21.793], [5.04, 9.549, 23.802], [1.874, 3.717, 14.109], [6.784, 6.702, 21.793], [2.061, 0.034, 19.434], [6.787, 9.23, 21.983], [4.574, 9.329, 16.178], [10.289, 6.7, 21.789], [8.538, 8.113, 22.273], [6.788, 5.447, 23.377], [0.958, 5.718, 16.666], [4.765, 5.512, 19.823], [8.261, 5.054, 17.387], [2.311, 5.196, 17.946], [1.703, 8.949, 18.203], [1.542, 4.3, 23.799], [3.291, 6.701, 21.791], [5.043, 1.492, 23.751], [1.886, 10.239, 16.529], [8.541, 6.739, 23.743], [6.916, 2.27, 19.603], [6.61, 6.02, 19.758], [10.291, 3.976, 21.984], [5.04, 8.111, 22.274], [1.541, 2.862, 22.271], [10.291, 5.448, 23.372], [3.013, 5.004, 15.319], [7.046, 9.553, 19.625], [6.888, 1.779, 17.641], [5.039, 2.861, 22.276], [6.788, 1.453, 21.791], [10.047, 7.645, 13.837], [9.931, 9.461, 13.867], [7.719, 3.368, 16.293], [7.046, 9.31, 17.674], [6.808, 6.495, 17.729], [4.497, 0.677, 14.485], [3.613, 0.415, 16.226], [8.404, 10.092, 13.108], [0.742, 0.059, 13.14], [7.582, 1.261, 15.633], [7.399, 2.152, 16.529], [0.462, 0.965, 16.257], [1.206, 2.325, 15.227], [5.47, 9.449, 14.489], [7.93, 9.936, 16.129], [5.013, 2.76, 20.185], [10.074, 7.441, 19.538], [3.365, 6.219, 15.697], [2.419, 7.074, 15.786], [4.564, 6.466, 16.023], [8.82, 2.968, 20.192]]}, "structure_after_r2SCAN": {"cell_angstrom": [10.5, 10.5, 29.0], "elements": "O Si O Si O O O Si O O Si Si O O Si Si O Si O Si O O O O O O Si O O Si Si O Si O O O O O O O O O Si O Si Si Si Si O O O O O O O O Si Si O O O O Si Si O O Si O O O O Si O O Hf O Hf O O O O O O O Hf Hf O Hf O O O O O O O O O O O Hf O Hf O O O Hf Hf O Hf O Hf O O O O Hf O O O O O Hf Hf Hf O Hf O Hf O O O O O Hf Hf O Hf Hf Hf O Hf O Hf O O Ga O O O O Ga O O O C Ga O Ga Ga O Ga C O O O", "tags": "100110101110011100010110001110011100100000011001011110001000101100111110121121111111111222122111222222212111222122212121222111112221211222211122111111111111111111111", "positions_angstrom": [[8.191, 1.653, 11.182], [8.084, 5.656, 6.622], [2.458, 1.23, 7.818], [1.064, 3.835, 10.904], [3.885, 5.889, 9.882], [4.621, 7.228, 5.527], [2.168, 3.223, 9.88], [8.967, 0.831, 7.206], [3.934, 6.774, 12.255], [5.62, 7.926, 10.37], [4.329, 1.811, 12.943], [7.81, 8.662, 6.823], [7.625, 8.585, 8.456], [5.175, 8.941, 12.781], [2.932, 6.207, 11.161], [6.483, 9.067, 9.568], [8.011, 5.58, 8.25], [2.859, 3.557, 5.789], [8.404, 7.239, 6.295], [9.781, 6.357, 14.088], [5.014, 1.647, 7.264], [6.478, 6.522, 12.446], [10.151, 4.363, 10.277], [6.356, 9.006, 6.191], [0.539, 3.223, 7.986], [4.599, 8.04, 7.99], [6.796, 2.498, 11.142], [8.351, 6.194, 10.686], [3.974, 1.909, 17.368], [5.016, 5.669, 5.941], [3.93, 6.607, 8.416], [7.11, 4.048, 11.53], [1.226, 7.409, 9.205], [3.79, 3.266, 13.311], [9.648, 1.973, 6.257], [4.716, 5.544, 7.518], [1.204, 0.765, 10.394], [10.43, 6.488, 8.974], [6.643, 5.344, 5.857], [5.637, 10.237, 8.78], [2.336, 6.854, 8.174], [2.965, 3.714, 7.4], [6.07, 1.26, 8.411], [8.77, 5.471, 13.158], [5.352, 7.586, 11.976], [10.417, 3.417, 6.467], [4.815, 8.59, 6.461], [1.564, 1.088, 11.952], [9.85, 0.458, 8.5], [9.654, 9.824, 10.815], [0.657, 5.439, 14.304], [3.178, 1.109, 12.031], [1.795, 7.25, 10.711], [3.967, 4.629, 5.194], [7.546, 1.38, 7.764], [0.984, 8.976, 9.066], [8.374, 10.554, 11.516], [3.644, 0.997, 6.676], [3.87, 9.921, 6.246], [9.304, 4.615, 6.237], [5.759, 1.859, 12.207], [1.226, 3.705, 5.485], [9.203, 5.588, 9.482], [7.652, 5.52, 11.993], [8.76, 9.914, 6.418], [3.258, 1.998, 5.429], [0.182, 10.243, 9.662], [7.133, 9.841, 10.804], [6.092, 2.297, 9.672], [2.002, 4.949, 11.734], [1.012, 2.721, 12.139], [2.073, 2.758, 8.352], [9.297, 6.099, 19.073], [3.547, 9.588, 21.732], [3.901, 1.675, 19.303], [8.627, 8.426, 19.95], [1.794, 8.474, 22.017], [1.716, 8.102, 19.853], [10.435, 4.667, 17.331], [1.534, 2.84, 19.797], [9.877, 10.317, 15.473], [10.493, 1.849, 17.603], [5.636, 0.644, 19.396], [9.286, 6.414, 15.631], [5.576, 8.211, 17.219], [3.155, 6.478, 19.408], [8.547, 0.902, 19.516], [10.545, 0.561, 23.12], [8.794, 4.659, 23.546], [5.293, 4.658, 23.553], [5.942, 8.292, 19.386], [8.796, 1.853, 23.495], [1.797, 9.913, 23.544], [7.264, 4.51, 18.622], [0.67, 7.627, 17.486], [1.658, 5.479, 20.228], [10.544, 9.589, 21.73], [8.794, 9.911, 23.546], [5.294, 7.101, 23.496], [3.546, 5.808, 23.122], [10.542, 1.811, 21.535], [3.547, 0.558, 23.122], [1.792, 7.103, 23.489], [7.038, 8.982, 15.016], [1.791, 1.854, 23.492], [0.3, 4.431, 19.363], [10.646, 1.127, 19.398], [3.684, 8.107, 18.087], [7.045, 0.559, 23.122], [3.547, 4.339, 21.731], [8.793, 3.223, 22.02], [10.579, 9.732, 18.702], [7.041, 4.34, 21.732], [3.546, 1.812, 21.54], [5.295, 9.91, 23.549], [2.062, 3.951, 13.961], [7.039, 7.062, 21.54], [2.322, 0.364, 19.209], [7.042, 9.59, 21.73], [4.697, 9.652, 16.073], [10.544, 7.061, 21.536], [8.793, 8.474, 22.02], [7.043, 5.808, 23.124], [1.18, 6.044, 16.456], [5.034, 5.852, 19.594], [8.483, 5.343, 17.166], [2.486, 5.509, 17.761], [1.961, 9.262, 18.028], [1.798, 4.661, 23.546], [3.546, 7.062, 21.538], [5.298, 1.852, 23.498], [2.044, 10.502, 16.327], [8.796, 7.1, 23.49], [7.165, 2.612, 19.348], [6.878, 6.368, 19.534], [10.546, 4.337, 21.731], [5.295, 8.472, 22.021], [1.796, 3.223, 22.018], [10.546, 5.809, 23.119], [3.203, 5.242, 15.145], [7.25, 9.913, 19.403], [7.13, 2.085, 17.397], [5.294, 3.222, 22.022], [7.043, 1.814, 21.538], [10.155, 7.808, 13.529], [10.068, 9.609, 13.726], [7.947, 3.666, 16.034], [7.243, 9.641, 17.461], [7.064, 6.816, 17.503], [4.558, 0.898, 14.3], [3.731, 0.742, 16.046], [8.502, 10.298, 13.069], [0.926, 0.141, 13.04], [7.767, 1.561, 15.365], [7.617, 2.454, 16.271], [0.605, 1.181, 16.041], [1.44, 2.512, 15.034], [5.51, 9.666, 14.367], [8.047, 10.224, 15.88], [5.27, 3.106, 19.934], [10.293, 7.798, 19.281], [3.584, 6.478, 15.464], [2.648, 7.345, 15.501], [4.784, 6.722, 15.781], [9.091, 3.302, 19.93]]}, "run_times": ["melt and quench of 2 cells with the learned potential PET-MAD, 64 runs (165 atoms): 2,053 to 5,381 s each on 4 vCPUs (AMD EPYC, Intel Xeon).", "r²SCAN relaxation, 126 runs (165 atoms): 139 to 1,157 s each on 16 vCPUs (AMD EPYC, Intel Xeon).", "HSE06 single point, 4 runs (165 atoms): 400 to 751 s each on 16 vCPUs (AMD EPYC, Intel Xeon)."]}